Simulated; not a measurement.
{"material": "amorphous B₀.₈Ti₀.₂O₁.₁₆N₀.₂₉ on GaN", "family": "amorphous insulators on GaN and silicon carbide", "design": {"channel": "GaN", "host": "B", "guest": "Ti", "share": 0.2, "nitrogen": 0.2}, "what": "one cell of amorphous B₀.₈Ti₀.₂O₁.₁₆N₀.₂₉", "formula": "Ti11B44N16O64", "method": "Quenched from the melt with the learned potential PET-MAD, which also gave the vibrations, and relaxed with its cell in r²SCAN (our DFT code). The gap with vibrations is from one snapshot, so its difference from the gap at rest is noisy. A gap is at Γ. It passes over one filled level for every 20 anions, and up to as many empty ones that are spread over fewer than ten atoms. The optical permittivity is from r²SCAN in VASP.", "check_against_measurements": {"summary": "Barriers for holes were compared with 18 photoemission values from three groups, mostly of simple oxides on GaN. A change of insulator within one group's values was 0.63 eV off, against 1.03 eV for predicting no change, but among the metal oxides alone it was hardly better than predicting no change. Barriers for electrons failed the same check (1.6 eV off, no better than no change), and oxynitrides, the interface's own dipole and the other properties are unchecked.", "properties": {"barrier for holes": {"bar": "missed, with an error in a change of 0.63 eV, where 0.5 was allowed and predicting no change gives 1.03", "least_change_taken_as_resolved": "0.65 eV"}}, "failed": {"barrier for electrons": "an error in a change of 1.63 eV, against a bar of 0.50 and 1.60 for predicting no change"}}, "known_limit": "Against 12 measured cases on GaN and SiC, ten of this method's conduction edges were within about 0.8 eV, as often high as low. MgO's was about 3 eV too low, and that of an oxide of Al and Ti 1.5 eV too high. So a change in the barrier for electrons between insulators was no better than predicting none.", "caveats": ["By our own rule, a cell is partly crystallised if its cations' strongest Bragg peak is over half a perfect crystal's. Glassy ones have 0.15 to 0.4 of it, and some lie between.", "The hybrid's gaps of these glasses can miss those of real films by about 2 eV either way. Silica's is 9.9 eV against a measured 8.9 (Afanas'ev and Stesmans, 2000), and MgO's barriers on GaN are 2.3 eV for holes and 0.1 for electrons, against a measured 1.2 and 2.8 (Supardan and colleagues, 2019)."], "quench_ps": 14.4, "partly_crystallised": false, "density_g_cm3": 2.002, "optical_permittivity_zz": 2.719, "gap_ev": {"r2scan": 3.12, "hse06": 4.197, "dielectric_dependent_pbe0": 6.032, "dielectric_dependent_pbe0_with_vibrations": 5.923}, "cations": {"B": {"anions_around": 2.977, "median_bond_angstrom": 1.378}, "Ti": {"anions_around": 5.0, "median_bond_angstrom": 1.893}}, "largest_force_left_ev_angstrom": 0.045, "structure_from_learned_potential": {"lattice_angstrom": [[12.118, 0.0, 0.0], [0.0, 12.118, 0.0], [0.0, 0.0, 12.118]], "sites_fractional": [["B", 0.5129, 0.4148, 0.073], ["B", 0.9299, 0.8331, 0.6922], ["B", 0.9805, 0.1278, 0.2816], ["N", 0.9708, 0.6941, 0.4456], ["B", 0.886, 0.2509, 0.7668], ["B", 0.6985, 0.349, 0.037], ["B", 0.6072, 0.9808, 0.8114], ["O", 0.9622, 0.4548, 0.911], ["O", 0.6247, 0.4327, 0.0536], ["O", 0.8477, 0.2242, 0.8707], ["B", 0.5697, 0.7777, 0.8297], ["B", 0.8799, 0.2706, 0.9691], ["O", 0.9881, 0.298, 0.7522], ["O", 0.3417, 0.6687, 0.5521], ["O", 0.1051, 0.5855, 0.7919], ["B", 0.9637, 0.8803, 0.877], ["O", 0.0401, 0.4342, 0.4674], ["O", 0.3775, 0.2487, 0.6194], ["B", 0.725, 0.6842, 0.9177], ["B", 0.6814, 0.1393, 0.0604], ["N", 0.4612, 0.4282, 0.1787], ["O", 0.027, 0.0533, 0.5341], ["N", 0.5423, 0.9884, 0.2728], ["O", 0.5093, 0.0314, 0.7924], ["O", 0.8181, 0.6388, 0.8717], ["B", 0.9082, 0.4406, 0.0093], ["O", 0.8968, 0.8841, 0.4239], ["O", 0.7299, 0.7238, 0.0222], ["O", 0.7785, 0.9069, 0.059], ["O", 0.9958, 0.8256, 0.785], ["Ti", 0.7127, 0.1307, 0.6558], ["B", 0.0942, 0.1419, 0.5225], ["O", 0.4443, 0.3865, 0.9847], ["Ti", 0.4925, 0.4587, 0.3461], ["O", 0.6294, 0.8552, 0.6153], ["O", 0.7886, 0.1075, 0.0498], ["O", 0.9271, 0.6067, 0.7104], ["O", 0.3125, 0.8701, 0.7636], ["B", 0.1385, 0.032, 0.1884], ["O", 0.8218, 0.2282, 0.6788], ["O", 0.2025, 0.2839, 0.1279], ["O", 0.6067, 0.0626, 0.097], ["B", 0.438, 0.3504, 0.879], ["Ti", 0.3118, 0.4089, 0.1923], ["O", 0.7657, 0.0563, 0.5406], ["B", 0.6972, 0.503, 0.6369], ["B", 0.4137, 0.1753, 0.293], ["O", 0.6505, 0.2448, 0.0406], ["O", 0.4366, 0.883, 0.6139], ["Ti", 0.8947, 0.0221, 0.465], ["B", 0.4192, 0.5854, 0.5383], ["O", 0.61, 0.8784, 0.8625], ["N", 0.6472, 0.8187, 0.1815], ["O", 0.7581, 0.5148, 0.7318], ["B", 0.0391, 0.6115, 0.7041], ["B", 0.2024, 0.7032, 0.3268], ["B", 0.5418, 0.0737, 0.1882], ["O", 0.1646, 0.6931, 0.2251], ["B", 0.0959, 0.3397, 0.4988], ["Ti", 0.5104, 0.3406, 0.588], ["B", 0.1973, 0.5213, 0.7998], ["O", 0.684, 0.5849, 0.5608], ["B", 0.0686, 0.6572, 0.4987], ["O", 0.2953, 0.7575, 0.3703], ["O", 0.4753, 0.7653, 0.7693], ["O", 0.0625, 0.0507, 0.2699], ["B", 0.8328, 0.0027, 0.0621], ["N", 0.9656, 0.4819, 0.1085], ["O", 0.9568, 0.592, 0.2699], ["B", 0.4115, 0.8403, 0.7149], ["O", 0.5711, 0.195, 0.6487], ["O", 0.6285, 0.6859, 0.8563], ["B", 0.3868, 0.4975, 0.7285], ["B", 0.4981, 0.0182, 0.3841], ["O", 0.7983, 0.4845, 0.2283], ["B", 0.9001, 0.518, 0.2034], ["B", 0.8, 0.9494, 0.7842], ["N", 0.9957, 0.2683, 0.0073], ["N", 0.4257, 0.1121, 0.3915], ["O", 0.3088, 0.0669, 0.723], ["Ti", 0.3217, 0.2252, 0.4718], ["O", 0.1818, 0.9933, 0.8436], ["N", 0.8135, 0.8646, 0.7023], ["O", 0.4325, 0.5059, 0.6218], ["O", 0.0195, 0.8634, 0.9736], ["B", 0.5376, 0.8954, 0.5627], ["O", 0.4425, 0.421, 0.7885], ["N", 0.7963, 0.6017, 0.3925], ["O", 0.1227, 0.4422, 0.2515], ["O", 0.2309, 0.0955, 0.1794], ["O", 0.4738, 0.5778, 0.4442], ["O", 0.319, 0.484, 0.3229], ["Ti", 0.175, 0.4707, 0.3984], ["B", 0.8349, 0.5862, 0.7725], ["O", 0.2962, 0.5556, 0.7555], ["N", 0.1718, 0.6396, 0.4306], ["B", 0.0264, 0.9364, 0.0592], ["B", 0.7401, 0.8255, 0.6143], ["B", 0.5983, 0.8962, 0.2337], ["O", 0.1901, 0.4201, 0.8483], ["O", 0.6407, 0.4077, 0.6218], ["O", 0.4804, 0.166, 0.2015], ["B", 0.7414, 0.5238, 0.321], ["B", 0.7164, 0.8159, 0.0877], ["O", 0.4309, 0.2411, 0.8543], ["O", 0.9752, 0.8208, 0.5936], ["O", 0.1558, 0.1988, 0.8696], ["O", 0.0908, 0.6332, 0.6062], ["O", 0.879, 0.9574, 0.8673], ["O", 0.9434, 0.0066, 0.0869], ["Ti", 0.0621, 0.3417, 0.8735], ["O", 0.8892, 0.1077, 0.3403], ["Ti", 0.1122, 0.5627, 0.1562], ["Ti", 0.4367, 0.152, 0.7336], ["O", 0.9958, 0.2332, 0.2401], ["B", 0.9086, 0.631, 0.369], ["B", 0.1727, 0.1, 0.8526], ["O", 0.2054, 0.1331, 0.5021], ["N", 0.3199, 0.252, 0.2805], ["B", 0.9066, 0.7884, 0.4997], ["O", 0.0436, 0.2445, 0.5259], ["N", 0.7887, 0.7536, 0.5341], ["B", 0.2482, 0.2049, 0.1997], ["O", 0.1249, 0.9487, 0.1134], ["B", 0.2728, 0.9728, 0.7701], ["N", 0.2155, 0.35, 0.4807], ["B", 0.7526, 0.6485, 0.497], ["B", 0.2791, 0.6923, 0.4635], ["N", 0.7101, 0.0285, 0.7778], ["N", 0.8147, 0.3613, 0.0166], ["N", 0.4735, 0.3417, 0.4445], ["O", 0.6396, 0.4823, 0.3342], ["O", 0.5414, 0.9532, 0.4672], ["O", 0.2265, 0.5131, 0.0878], ["Ti", 0.0502, 0.3228, 0.1397]]}, "structure_after_r2scan": {"lattice_angstrom": [[12.163, 0.242, -0.262], [0.242, 12.458, 0.021], [-0.262, 0.021, 12.33]], "sites_fractional": [["B", 0.5059, 0.4055, 0.0787], ["B", 0.9395, 0.8284, 0.6909], ["B", 0.9776, 0.1139, 0.2715], ["N", 0.9634, 0.686, 0.4481], ["B", 0.8781, 0.2709, 0.7664], ["B", 0.6936, 0.3448, 0.0426], ["B", 0.6243, 0.994, 0.8], ["O", 0.9456, 0.4754, 0.9343], ["O", 0.6166, 0.423, 0.0673], ["O", 0.8469, 0.2361, 0.8663], ["B", 0.574, 0.8056, 0.8336], ["B", 0.8761, 0.2802, 0.9644], ["O", 0.9584, 0.3436, 0.7562], ["O", 0.3293, 0.6625, 0.5625], ["O", 0.0779, 0.5294, 0.7784], ["B", 0.9845, 0.8891, 0.8662], ["O", 0.0537, 0.4148, 0.4959], ["O", 0.3936, 0.2497, 0.6009], ["B", 0.727, 0.7036, 0.92], ["B", 0.6923, 0.1398, 0.0623], ["N", 0.4484, 0.4179, 0.1786], ["O", 0.0394, 0.0414, 0.5208], ["N", 0.572, 0.9918, 0.2811], ["O", 0.5256, 0.0463, 0.7786], ["O", 0.814, 0.6591, 0.8661], ["B", 0.8949, 0.4398, 0.0245], ["O", 0.8948, 0.8772, 0.4307], ["O", 0.7428, 0.7357, 0.0244], ["O", 0.7977, 0.9116, 0.046], ["O", 0.0095, 0.8243, 0.7822], ["Ti", 0.7256, 0.1341, 0.6468], ["B", 0.1081, 0.1241, 0.521], ["O", 0.4429, 0.3789, 0.9871], ["Ti", 0.484, 0.4624, 0.3429], ["O", 0.6348, 0.8534, 0.6254], ["O", 0.7953, 0.1066, 0.0343], ["O", 0.912, 0.6115, 0.7095], ["O", 0.3105, 0.9056, 0.7432], ["B", 0.1474, 0.0268, 0.1947], ["O", 0.8284, 0.2305, 0.676], ["O", 0.1958, 0.2633, 0.149], ["O", 0.631, 0.0666, 0.1133], ["B", 0.4413, 0.3591, 0.8794], ["Ti", 0.3057, 0.3874, 0.2], ["O", 0.7812, 0.0599, 0.5354], ["B", 0.6837, 0.5233, 0.6335], ["B", 0.4339, 0.1704, 0.3003], ["O", 0.6537, 0.2418, 0.0444], ["O", 0.4441, 0.8995, 0.6101], ["Ti", 0.9017, 0.0139, 0.4585], ["B", 0.4011, 0.5755, 0.5423], ["O", 0.6282, 0.8981, 0.8567], ["N", 0.6887, 0.8358, 0.1865], ["O", 0.7373, 0.5436, 0.7313], ["B", 0.0193, 0.5874, 0.6972], ["B", 0.181, 0.6815, 0.3392], ["B", 0.5675, 0.078, 0.201], ["O", 0.1459, 0.6654, 0.2378], ["B", 0.11, 0.3177, 0.5117], ["Ti", 0.5236, 0.3432, 0.5745], ["B", 0.1851, 0.4884, 0.7913], ["O", 0.6711, 0.5984, 0.5522], ["B", 0.0596, 0.6403, 0.5028], ["O", 0.2626, 0.7462, 0.3848], ["O", 0.4737, 0.8041, 0.7801], ["O", 0.065, 0.0421, 0.2655], ["B", 0.8465, 0.0061, 0.0484], ["N", 0.9465, 0.4694, 0.129], ["O", 0.9449, 0.5751, 0.2857], ["B", 0.4136, 0.8708, 0.7114], ["O", 0.5873, 0.2047, 0.6407], ["O", 0.6242, 0.7117, 0.8677], ["B", 0.3723, 0.4859, 0.7226], ["B", 0.5212, 0.0123, 0.3871], ["O", 0.7785, 0.4906, 0.2363], ["B", 0.8835, 0.5086, 0.2185], ["B", 0.8151, 0.953, 0.7738], ["N", 0.9931, 0.2866, 0.0032], ["N", 0.4472, 0.1047, 0.3951], ["O", 0.3178, 0.0981, 0.7239], ["Ti", 0.328, 0.2013, 0.468], ["O", 0.1622, 0.0229, 0.7903], ["N", 0.8249, 0.866, 0.6988], ["O", 0.4209, 0.4941, 0.6215], ["O", 0.0483, 0.8815, 0.96], ["B", 0.5463, 0.8963, 0.5661], ["O", 0.4351, 0.4411, 0.8038], ["N", 0.783, 0.6116, 0.3929], ["O", 0.1022, 0.4189, 0.271], ["O", 0.2412, 0.0826, 0.2086], ["O", 0.4437, 0.5671, 0.4463], ["O", 0.3073, 0.4635, 0.3244], ["Ti", 0.1696, 0.4479, 0.4057], ["B", 0.8206, 0.6036, 0.7706], ["O", 0.2663, 0.5218, 0.7283], ["N", 0.1617, 0.6158, 0.4404], ["B", 0.0456, 0.947, 0.048], ["B", 0.746, 0.8258, 0.6172], ["B", 0.635, 0.9053, 0.2411], ["O", 0.1933, 0.4081, 0.8651], ["O", 0.6361, 0.4269, 0.6211], ["O", 0.5021, 0.1671, 0.2142], ["B", 0.7234, 0.5407, 0.3212], ["B", 0.7407, 0.8279, 0.0868], ["O", 0.4482, 0.2569, 0.8395], ["O", 0.9791, 0.8067, 0.5946], ["O", 0.1121, 0.2135, 0.843], ["O", 0.0762, 0.6134, 0.6094], ["O", 0.8982, 0.9649, 0.8533], ["O", 0.9574, 0.0115, 0.0718], ["Ti", 0.0437, 0.3738, 0.8757], ["O", 0.8912, 0.0923, 0.3311], ["Ti", 0.0904, 0.5391, 0.1768], ["Ti", 0.4507, 0.1663, 0.726], ["O", 0.9815, 0.2141, 0.2226], ["B", 0.8972, 0.6271, 0.3748], ["B", 0.1374, 0.1219, 0.8155], ["O", 0.2183, 0.1123, 0.4971], ["N", 0.333, 0.2392, 0.2886], ["B", 0.9048, 0.7808, 0.5033], ["O", 0.0636, 0.2255, 0.5434], ["N", 0.7875, 0.7543, 0.5368], ["B", 0.2536, 0.1898, 0.2179], ["O", 0.1404, 0.9555, 0.1111], ["B", 0.2697, 0.0065, 0.7482], ["N", 0.221, 0.3222, 0.4712], ["B", 0.7431, 0.6581, 0.4956], ["B", 0.2605, 0.6799, 0.475], ["N", 0.7252, 0.0332, 0.7634], ["N", 0.8057, 0.3609, 0.0169], ["N", 0.5045, 0.3441, 0.4322], ["O", 0.6176, 0.5161, 0.3274], ["O", 0.5579, 0.9409, 0.467], ["O", 0.1933, 0.4774, 0.1039], ["Ti", 0.0432, 0.3116, 0.1444]]}, "run_times": ["r²SCAN and HSE06 on the channel's crystal in our DFT code (4 atoms): 11 s on 16 vCPUs (Intel Xeon).", "melt, quench and vibrations of the glass with PET-MAD, 6 runs (135 atoms): 2,912 to 3,465 s each on 4 vCPUs (AMD EPYC).", "r²SCAN relaxation of the glass in our DFT code, 6 runs (135 atoms): 243 to 1,146 s each on 16 vCPUs (AMD EPYC, Intel Xeon).", "levels of the glass in our DFT code, once with HSE06 and twice with dielectric-dependent PBE0, 6 runs (135 atoms): 278 to 754 s each on 16 vCPUs (AMD EPYC, Intel Xeon).", "melt and quench of the insulator on the channel with PET-MAD, 10 runs (311 atoms): 881 to 1,618 s each on 16 vCPUs (AMD EPYC, Intel Xeon).", "r²SCAN relaxation of the stack in our DFT code, 10 runs (401 atoms): 342 to 1,033 s each on 16 vCPUs (AMD EPYC, Intel Xeon)."]}